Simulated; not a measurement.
{"formula": "Y2MoO6", "space_group": "C2/c", "property": "large polarons", "method": {"name": "r²SCAN, by Fröhlich's model and Feynman's solution of it, from the band masses, the Born charges and the vibrations at Γ", "program": "dft", "known_error": "In our tests on six simple semiconductors and halides, the electrons' coupling lay within 20% of the value that follows from measurements in five (listed by Devreese, arXiv:cond-mat/0004497) and was half of it in CuCl (whose measured phonon we took from memory), and holes, edges of d or f bands and compounds of Pb, Bi or Po weren't tested."}, "notes": ["Masses are in electron masses, at the polar phonons' energy from each band edge, and α is the Fröhlich coupling. The model leaves out short-range forces, which can trap a carrier whatever its α.", "Here k is in the reciprocal vectors of the cell that is given.", "The remaining notes are on the crystal's structure and ground state.", "The gap in r²SCAN is typically 20 to 30% too narrow, by our tests."], "structure": {"cell": {"a": 16.381, "b": 11.032, "c": 5.353, "beta": 108.41}, "sites": [["Y", "4e", 0, 0.1077, 0.25], ["Y", "4e", 0, 0.6358, 0.25], ["Y", "8f", 0.1679, 0.1162, 0.8789], ["Mo", "8f", 0.1545, 0.3594, 0.4399], ["O", "8f", 0.0722, 0.2355, 0.5838], ["O", "8f", 0.08, 0.4682, 0.4872], ["O", "8f", 0.0917, 0.0187, 0.0787], ["O", "8f", 0.106, 0.2801, 0.1339], ["O", "8f", 0.2281, 0.296, 0.7408], ["O", "8f", 0.2354, 0.4482, 0.3643]], "relaxed_in": "r²SCAN", "starting_structure": "a measured one from the Crystallography Open Database"}, "values": {"electron_frohlich_coupling": null, "electron_polaron_binding_meV": null, "electron_polaron_mass_m_e": null, "hole_frohlich_coupling": 5.75, "hole_polaron_binding_meV": null, "hole_polaron_mass_m_e": null, "mean_longitudinal_polar_phonon_meV": 64}, "ground_state": {"method": "r²SCAN", "program": "dft", "energy_above_hull_meV_per_atom": 0, "magnetic_order": "none"}, "notes_on_the_results": {"notes": ["ε∞ is 4.37 and ε₀ is 17.5, and 1/ε∞ − 1/ε₀, as a mean over directions, is 0.171. The longitudinal polar modes that screen most lie between 27 and 109 meV. One mean stands for them only roughly.", "Electrons, at the zone-boundary point k = (1, 0, 0): the conductivity mass is 6.7, and α uses ⟨√m⟩² = 8.8. Summed over the polar modes, α is 7.61, and with a mean phonon of 64 meV the length √(ħ/2mω) is 2.6 Å. The polaron is bound by 578 meV, and its mass is 350. With the band's anisotropy, the coupling is taken to add to the polaron's mass as α = 8.73 would in a round band. By direction and band, the masses run from about 4.3 to 17 or more, so one mass stands for them only roughly. The polaron's binding and mass are unsure, since so strongly coupled a carrier may well trap itself and hop, which a large polaron's model doesn't describe. None of these numbers for the electrons counts as a value, since in r²SCAN another valley, or a flat stretch of the band, lies within 0.05 eV of their edge, and the model leaves that out.", "Holes, at Γ: the conductivity mass is 2.2, and α uses ⟨√m⟩² = 5.0. Summed over the polar modes, α is 5.75, and with a mean phonon of 64 meV the length √(ħ/2mω) is 3.5 Å. The polaron is bound by 408 meV, and its mass is 170. With the band's anisotropy, the coupling is taken to add to the polaron's mass as α = 9.29 would in a round band. By direction and band, the masses run from about 0.94 to 44 or more, so one mass stands for them only roughly. The polaron's binding and mass count as no value, since so strongly coupled a carrier may well trap itself and hop, which a large polaron's model doesn't describe. At the zone-boundary point k = (1, 0, 0) the valence bands are within 0.02 eV of this edge, which a parabola with that conductivity mass wouldn't be, so the holes' values are rough."]}, "run_times": {"this_property": ["r²SCAN DFPT Γ-point phonons, permittivity and Born charges with their ground state (36 atoms, 36 k-points, 288-point k-mesh for the field's response in a reduced basis): 87 min on 16 vCPUs (Intel Xeon).", "r²SCAN single point with band energies, 4 runs (36 atoms, 24 k-points): from 9 s (bands at 15 k-points) to 69 s (bands at 105 k-points) on 16 vCPUs, summing to 1.9 min.", "Together these used 24 vCPU-hours."]}}